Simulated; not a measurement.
{"formula": "In7AlP8", "space_group": "F-43m", "property": "Bader charges", "method": {"name": "r²SCAN+rVV10, with Bader's analysis of the density", "program": "our DFT code", "known_error": "In our tests on over 100 crystals, our DFT code's and VASP's mean charges of an element differed by 0.01 e in the median, and by about 0.3 e at most, in perchlorates, where our DFT code's match a calculation with all the electrons."}, "notes": ["Sites are numbered by element in the order of the structure's list, and are given only where an element's atoms differ by 0.05 e or more.", "A Bader charge is not an oxidation state: in a salt it's usually smaller, and in an alloy it also counts how the atoms share the space.", "Our own script averages the atoms' charges, and gives any maximum of the density on a bond between two like atoms of a non-metal or metalloid to those atoms.", "The remaining notes are on the crystal's structure and ground state.", "The gap in r²SCAN+rVV10 is typically 20 to 30% too narrow, by our tests."], "values": {"mean_charges_e": {"In": 0.96, "Al": 2.15, "P": -1.11}, "charges_of_unlike_sites_e": {"P1": -1.26, "P2": -0.97}, "mean_basin_volumes_Å3": {"In": 21.2, "Al": 7.0, "P": 30.2}}, "structure": {"cell": {"a": 11.663}, "sites": [["In", "4a", 0, 0, 0], ["In", "24g", 0.0006, 0.25, 0.25], ["Al", "4b", 0.5, 0.5, 0.5], ["P", "16e", 0.3806, 0.3806, 0.3806], ["P", "16e", 0.875, 0.875, 0.875]], "relaxed_in": "r²SCAN+rVV10", "starting_structure": "an ordered model of a disordered alloy, made by putting other elements into a structure from the Materials Project or the Crystallography Open Database and relaxing it with the learned potential PET-OMat"}, "ground_state": {"method": "r²SCAN+rVV10", "program": "our DFT code", "energy_above_hull_meV_per_atom": 9, "magnetic_order": "none"}, "run_times": {"this_property": ["Our DFT code, r²SCAN+rVV10 single point with Bader charges (16 atoms, 5×5×5 k-mesh): 32 s on 4 vCPUs (AMD EPYC)."]}}